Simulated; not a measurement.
{"formula": "MgBeSn2As4", "space_group": "I-4", "property": "point defect", "of": {"defect": "As vacancy"}, "method": {"name": "HSE06 supercell at one k-point, with the atoms held where r²SCAN+rVV10 left them after a search in PBEsol, and corrected for its size", "program": "VASP 6.6.1, with our DFT code for the band gap and the permittivities, our DFT code for the step to the valence-band top, and pydefect 0.10.1 for the correction", "known_error": "Seven anion vacancies' levels were 0.5 eV from measured ones on average. Any check of this hybrid's levels against measurement, here or in the notes, used r²SCAN's step from the supercell's highest filled level to the valence-band top. None was repeated with the hybrid's own step, which is used here. That step is calculated in our DFT code, and is taken to be the same in VASP."}, "notes": ["Charges from +3 to −1 were calculated, in a supercell of 48 atoms whose images lie 10.9 Å apart. There, at one mean-value k-point, away from Γ, VASP relaxed twelve defect structures with PBEsol, and then, with r²SCAN+rVV10, the best at each charge that the defect held. A relaxation stops, often at its first step in the second functional, once it is predicted to gain under 4 meV more in the first or 8 meV in the second, and that gain is counted. One that runs out of steps may have up to 50 meV left. The size correction (after Kumagai and Oba) uses a static permittivity of 13.0 to 13.3 by axis.", "The remaining notes are on the crystal's structure and ground state.", "With spin–orbit coupling a gap in r²SCAN+rVV10 is usually too narrow, so it needn't be nearer the real one than the gap without."], "caution": "The crystal's structure or ground state is in some doubt; see the notes after the results.", "structure": {"cell": {"a": 5.787, "c": 11.729}, "sites": [["Mg", "2a", 0, 0, 0], ["Be", "2c", 0, 0.5, 0.25], ["Sn", "2b", 0, 0, 0.5], ["Sn", "2d", 0, 0.5, 0.75], ["As", "8g", 0.2217, 0.273, 0.1341]], "relaxed_in": "r²SCAN+rVV10", "starting_structure": "a calculated one from the Open Quantum Materials Database"}, "values": {"host_band_gap_eV": 1.27, "stable_charges": [1, 0, -1], "transition_levels": [{"charges": "+1/0", "above_valence_band_eV": 0.21, "below_conduction_band_eV": 1.06}, {"charges": "0/-1", "above_valence_band_eV": 0.52, "below_conduction_band_eV": 0.75}]}, "ground_state": {"method": "r²SCAN+rVV10", "program": "our DFT code", "energy_above_hull_meV_per_atom": 23, "magnetic_order": "none"}, "notes_on_the_results": {"notes": ["VASP then ran HSE06 on three of the defect's structures and on the perfect cell, with the atoms held. Those are the states that were stable in r²SCAN or might become so, and the hybrid hasn't tested any other charge. The valence-band top is the perfect cell's highest level, moved by HSE06's own step from its k-point to the true top, and the gap of 1.3 eV is HSE06's by our DFT code. These values leave out spin–orbit coupling, which narrows the ground state's gap by 0.10 eV. The step from the perfect cell's highest filled level to the valence-band top is 0.43 eV, by two HSE06 runs in our DFT code on r²SCAN+rVV10's structures: the perfect supercell at its one k-point, and the crystal's own cell on a k-mesh. Having only one k-point shifts that level, usually downwards through the exact exchange, and counting the step from it cancels that error.", "As the Fermi level rises through the gap, the defect's charge goes from +1 to 0, then −1. (+1/0) lies 0.21 eV above the valence-band top and 1.06 eV below the conduction-band bottom. (0/−1) lies 0.52 eV above the valence-band top and 0.75 eV below the conduction-band bottom.", "Counting from the valence-band top, the study from r²SCAN+rVV10's energies, in the same gap, has (+1/0) at 0.15 eV; (0/−1) at 0.49 eV.", "At a charge of +1, its nearest Be (at first 2.28 Å away) moves about 0.55 Å outwards, its nearest Mg (at first 2.57 Å away) moves about 0.25 Å inwards, and its 2 nearest Sn (at first 2.61 to 2.63 Å away) move by up to 0.3 Å inwards. At a charge of 0, with one unpaired electron and 58% of the atoms' spin on two Sn and one As, its nearest Be (at first 2.28 Å away) moves about 0.55 Å outwards, its nearest Mg (at first 2.57 Å away) moves about 0.45 Å inwards, and its 2 nearest Sn (at first 2.61 to 2.63 Å away) move by 0.1 to 0.4 Å inwards. At a charge of −1, its nearest Be (at first 2.28 Å away) moves about 0.55 Å outwards, its nearest Mg (at first 2.57 Å away) moves about 0.6 Å inwards, and its 2 nearest Sn (at first 2.61 to 2.63 Å away) move about 0.3 Å inwards.", "The remaining notes are on the crystal's structure and ground state.", "At its size, the gap in r²SCAN+rVV10 is typically 20 to 40% too narrow, by our tests, and can be under half the real one."]}, "run_times": {"this_property": ["Our DFT code, r²SCAN single point, 2 runs (8 atoms): 7 s (200 k-points) and 8 s (4×4×4 k-mesh) on 4 vCPUs.", "Our DFT code, r²SCAN single point with band energies, 2 runs (8 atoms, 128 k-points): 10 s (bands at 8 k-points) and 16 s (bands at 97 k-points) on 4 vCPUs.", "Our DFT code, HSE06 single point with band energies (8 atoms, 75 k-points, bands at 2 k-points): 49 s on 16 vCPUs (AMD EPYC).", "Our DFT code, r²SCAN single point with band energies (8 atoms, 5×5×5 k-mesh, bands at 4 k-points): 8 s on 4 vCPUs (Intel Xeon 6975P-C).", "Our DFT code, r²SCAN DFPT Γ-point phonons, permittivity and Born charges with their ground state (8 atoms, 128 k-points, 9×9×9 k-mesh for the density and further k-points of its own for the field's response): 9.2 min on 4 vCPUs (Intel Xeon Platinum 8259CL).", "pydefect, finite-size charge corrections, 13 runs: 2 to 3 s each on 4 vCPUs (AMD EPYC), summing to 34 s.", "Our DFT code, HSE06 single point of the perfect supercell for the step to the valence-band top (48 atoms, 1 k-point): 26 s on 16 vCPUs (Intel Xeon).", "Our DFT code, HSE06 single point with band edges for the step to the valence-band top (8 atoms, 125 k-points): 23 s on 16 vCPUs (Intel Xeon).", "Its runs, timed or not, include those on the perfect crystal, and the semilocal search for the defect's structures."]}}